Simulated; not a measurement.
{"formula": "SrZrO3", "space_group": "Cmcm", "property": "electric field gradients and quadrupole couplings", "method": {"name": "r²SCAN", "program": "dft", "known_error": "In our tests on 74 crystals, 83 quadrupole couplings of various elements lay typically 10% from the measured ones, and within 25% four times in five, though small ones can be far off."}, "notes": ["The gradients are for atoms at rest. Vzz is the tensor's principal value of largest size. A coupling is the size of eQVzz/h, for the isotope's tabulated quadrupole moment Q (Stone, IAEA, INDC(NDS)-0833, 2021). A site's number counts its element's sites in the structure's order.", "The remaining notes are on the crystal's structure and ground state.", "A real form can lie above another if it is made at high pressure or temperature. DFT can also misrank two forms, as r²SCAN puts rutile above anatase, and hcp Co above bcc.", "The gap in r²SCAN is typically 20 to 30% too narrow, by our tests."], "caution": "Some of these results are doubtful; see the notes after them.", "values": {"sites": {"Sr1": {"Vzz_1e21_V_per_m2": -3.01, "asymmetry": 0.95, "isotope": "87Sr", "quadrupole_coupling_size_MHz": 22.2, "highest_NQR_line_MHz": 3.41}, "Sr2": {"Vzz_1e21_V_per_m2": -9.29, "asymmetry": 0.6, "isotope": "87Sr", "quadrupole_coupling_size_MHz": 68.5, "highest_NQR_line_MHz": 11.1}, "Zr": {"Vzz_1e21_V_per_m2": -0.94, "asymmetry": 0.12, "isotope": "91Zr", "quadrupole_coupling_size_MHz": 4.0, "highest_NQR_line_MHz": 1.2}, "O1": {"Vzz_1e21_V_per_m2": -1.34, "asymmetry": 0.33, "Vzz_axis": "towards a neighbouring Zr", "isotope": "17O", "quadrupole_coupling_size_MHz": 0.832, "highest_NQR_line_MHz": 0.245}, "O2": {"Vzz_1e21_V_per_m2": 1.4, "asymmetry": 0.11, "Vzz_axis": "at 90° to its shortest bond (to Zr)", "isotope": "17O", "quadrupole_coupling_size_MHz": 0.869, "highest_NQR_line_MHz": 0.26}, "O3": {"Vzz_1e21_V_per_m2": -1.08, "asymmetry": 1.0, "isotope": "17O", "quadrupole_coupling_size_MHz": 0.667, "highest_NQR_line_MHz": 0.177}}}, "structure": {"cell": {"a": 8.176, "b": 8.267, "c": 8.24}, "sites": [["Sr", "4c", 0, 0.0062, 0.25], ["Sr", "4c", 0, 0.5115, 0.25], ["Zr", "8d", 0.25, 0.25, 0], ["O", "8e", 0.2091, 0, 0], ["O", "8f", 0, 0.2879, 0.0446], ["O", "8g", 0.2033, 0.7453, 0.25]], "relaxed_in": "r²SCAN", "starting_structure": "a calculated one from the Materials Project"}, "ground_state": {"method": "r²SCAN", "program": "dft", "energy_above_hull_meV_per_atom": 7, "magnetic_order": "none"}, "notes_on_the_results": {"notes": ["By Löwdin's projections, O1's p orbital along the axis of Vzz holds 1.66 electrons, and the two across it 1.67 each on average; O2's p orbital along the axis of Vzz holds 1.67 electrons, and the two across it 1.67 each on average; O3's p orbital along the axis of Vzz holds 1.66 electrons, and the two across it 1.68 each on average. These counts move charge from anions to cations, so they compare only between sites with like neighbours, and to about 0.03 electron. So small an imbalance says little about the gradient.", "Where the asymmetry is near 1, Vzz's sign and axis say little.", "The remaining notes are on the crystal's structure and ground state.", "The crystal lies 7 meV per atom above another structure of this formula, a measured one (COD 1528398) in space group Pnma."]}, "run_times": {"this_property": ["r²SCAN single point with electric field gradients (20 atoms, 150 k-points): 12 s on 4 vCPUs (AMD EPYC).", "r²SCAN single point (20 atoms, 150 k-points): 15 s on 4 vCPUs (AMD EPYC).", "Together these used 1.8 vCPU-minutes."]}}